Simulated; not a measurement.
{"formula": "SrAl3", "space_group": "Pmmn", "property": "optical response and colour of a metal", "method": {"name": "r²SCAN", "program": "dft", "known_error": "In our tests on 21 metals, its reflectance near 633 nm missed the measured one by 4 percentage points in the median, but by 19 to 28 in copper, TiN and AuAl₂, and in an earlier test by 38 in VN."}, "notes": ["The spectrum is that of independent particles, without local fields or spin–orbit coupling. The free electrons' damping isn't calculated, but taken as 0.1 eV. The transitions between bands are smeared by 0.1 eV, and their lifetimes, which would smooth peaks and dips, are left out.", "A reflectance is a flat surface's at normal incidence, and the colour is that of its mirror reflection in daylight. They and ε are means over polarisations. The film is free-standing and has that mean ε, and the sunlight is AM1.5G. The sphere is far smaller than the wavelength, and a value for a range is a mean over photon energy. The dip is the lowest clear local minimum from 390 to 750 nm, and its place is only rough.", "The lowest plasmon is taken as the first energy at which ε₁ rises through zero with an ε₂ under 2, or under 5 if that zero is sharp. The strongest peak of energy loss can lie far higher. Over 8 eV ε₁ often grazes zero, so the plasmon can be many eV wide, and another zero could have counted. Its energy hasn't been tested against measurement."], "values": {"unscreened_plasma_energy_of_free_electrons_eV": 4.68, "least_unscreened_plasma_energy_over_polarisations_eV": 1.92, "polarisation_of_plasmon_and_onset": "along b", "lowest_plasmon_eV": 12.51, "interband_onset_eV": null, "reflectance_percent": {"450 nm": 65, "550 nm": 62, "633 nm": 61, "650 nm": 61}, "permittivity_at_633_nm": {"ε1": -2.3, "ε2": 26}, "dip_in_reflectance": {"wavelength_nm": 650, "reflectance_percent": 61}, "interband_ε2": {"0.5 eV": 40, "0.75 eV": 29, "1 eV": 38, "1.25 eV": 39, "1.5 eV": 28, "2 eV": 25, "3 eV": 17, "5 eV": 3.3}, "plasmonic_quality_−ε1/ε2_at_633_nm": 0.09, "colour_CIELAB": {"L*": 83, "a*": 0, "b*": -3, "C*": 3}, "sunlight_absorbed_by_an_opaque_piece_percent": 36, "daylight_through_a_10_nm_film_percent": 18, "width_of_hyperbolic_range_eV": 0.0, "absorption_of_a_small_sphere_in_water_um2_per_um3": {"400 to 700 nm": 10, "700 to 1350 nm": 3.5}, "mean_interband_ε2_from_800_to_2500_nm": 35}, "structure": {"origin_choice": 2, "cell": {"a": 4.451, "b": 5.999, "c": 6.994}, "sites": [["Sr", "2a", 0.25, 0.25, 0.0838], ["Al", "2b", 0.25, 0.75, 0.2921], ["Al", "4e", 0.25, 0.5074, 0.6225]], "relaxed_in": "r²SCAN", "starting_structure": "a calculated one from the Alexandria database"}, "ground_state": {"method": "r²SCAN", "program": "dft", "energy_above_hull_meV_per_atom": 68, "magnetic_order": "none"}, "notes_on_the_results": {"notes": ["The free electrons' plasma energy is 4.68 eV (5.3 along a, 5.8 along b and 1.9 along c). The plasmon is given for light polarised along b, where the crystal conducts best. That polarisation's ε₁ first rises through zero at 1.06 eV, but with an ε₂ of 41 that is too damped to count as a plasmon. The lowest zero that is sharp, or has little loss, is the plasmon at 12.51 eV.", "Up to 8 eV, the mean ε₂ of the transitions between bands has a local peak of 40 at 1.2 eV. For light polarised along b, the ε₂ of the transitions between bands is already over 1 at 0.3 eV, the lowest energy that is looked at, so no onset is given. A clear window, in which it stays under 1 just above the plasmon, is looked for only where the plasmon lies under 5 eV.", "At 633 nm, by axis, ε is −13 + 28i along a, −5.2 + 23i along b and 12 + 25i along c. Depending on the polarisation, it reflects 69% along a, 60% along b and 53% along c, a contrast of 16 points.", "The absorption of a small sphere of it in water has no strong, clear peak between 0.5 and 5 eV, but rises to 113 μm² per μm³ by 5 eV. The sphere's plasmon needs ε₁ near −3.5 and a small ε₂.", "From 0.3 eV, the lowest energy that is looked at, to 2.96 eV, ε₁ is negative for one polarisation and positive for another. But to count as hyperbolic it has to be larger in size than ε₂ in both, and no such range is 0.05 eV wide. Within that stretch it comes nearest at 0.71 eV, where ε is −32 + 46i along a, −32 + 37i along b and 17 + 20i along c.", "The remaining notes are on the crystal's structure and ground state.", "Another structure of this formula, one from Alexandria in space group P6_3/mmc, lies 23 meV per atom below the crystal."]}, "run_times": {"this_property": ["r²SCAN single point with independent-particle optics (8 atoms, 320 k-points, 160-point k-mesh for the optics, 83 bands, k·p interpolation between the k-points): 68 s on 4 vCPUs (Intel Xeon)."]}}